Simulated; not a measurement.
{"formula": "LiInRh4O8", "space_group": "F-43m", "property": "relaxed structure and formation energy", "method": {"name": "r²SCAN", "program": "dft", "known_error": "On oxides and halides in our tests, it missed measured formation enthalpies by 0.07 eV per atom and volumes by 1% on average. Its competing phases and elements may have used any of our builds. Put on one zero, their energies agreed within 0.13 meV per atom in nine of ten, but about one magnetic run in fifty ended in another state."}, "notes": ["A learned potential took the relaxation's first steps, and DFT finished it. No distortion of lower symmetry was looked for, except any that an order of spins or orbitals brings, so the crystal may be unstable against one.", "The hull is built from a list of measured and predicted phases of these elements, in the same method. Most of those were relaxed by a learned potential and then loosely by DFT, which in a few left the potential's cell as it was.", "In our tests the cohesive energies of 22 transition metals missed by 0.4 eV per atom on average, and a compound carries its elements' errors in proportion.", "A label such as O1 counts that element's sites, in the structure's order.", "The formation energy is relative to bcc Li, tetragonal In, fcc Rh and O₂ molecules.", "Our list of phases has no other structure of this formula, so none was compared.", "The gap of an oxide of Zn, Cd, In or tetravalent Sn in r²SCAN is often half the real one."], "structure": {"cell": {"a": 8.648}, "sites": [["Li", "4a", 0, 0, 0], ["In", "4c", 0.25, 0.25, 0.25], ["Rh", "16e", 0.6272, 0.6272, 0.6272], ["O", "16e", 0.3885, 0.3885, 0.3885], ["O", "16e", 0.8615, 0.8615, 0.8615]], "relaxed_in": "r²SCAN", "before_relaxation": {"source": "a calculated one from the Materials Cloud three-dimensional crystals database, as copied in the data set Massive Atomic Diversity", "space_group": "F-43m", "cell": {"a": 8.631}, "sites": [["Li", "4a", 0, 0, 0], ["In", "4c", 0.25, 0.25, 0.25], ["Rh", "16e", 0.6272, 0.6272, 0.6272], ["O", "16e", 0.3901, 0.3901, 0.3901], ["O", "16e", 0.8609, 0.8609, 0.8609]]}}, "values": {"formation_energy_eV_per_atom": -1.211, "energy_above_hull_meV_per_atom": 5, "cohesive_energy_eV_per_atom": 4.67, "band_gap_eV": 0.94, "gap_is_direct": true, "least_direct_gap_eV": 0.94, "density_g_per_cm3": 6.79, "volume_Å3_per_atom": 11.55, "magnetic_order": "none", "dimensions_of_bonding": 3, "is_polar": false, "nearest_neighbours_Å": {"Rh–O": 2.03, "In–O": 2.07, "Li–O": 2.07}, "neighbours": {"Li": "4 O at 2.07 Å [LiO₄ tetrahedron]", "In": "4 O at 2.07 Å [InO₄ tetrahedron]", "Rh": "6 O (3 at 2.03 and 3 at 2.07 Å) [RhO₆ octahedron, angles 82 to 97°]", "O1": "3 Rh at 2.07 Å and 1 In at 2.07 Å", "O2": "3 Rh at 2.03 Å and 1 Li at 2.07 Å"}, "shortest_distances_of_other_pairs_Å": {"Rh–Rh": 3.01, "Li–Rh": 3.58, "In–Rh": 3.59, "Li–In": 3.74}, "lowest_mixture_of_other_formulas": [{"formula": "Rh2O3", "space_group": "Pbcn", "share_of_atoms": 0.536, "formation_energy_eV_per_atom": -0.894, "structure_is_from": "the Materials Project"}, {"formula": "LiRhO2", "space_group": "R-3m", "share_of_atoms": 0.286, "formation_energy_eV_per_atom": -1.425, "structure_is_from": "the Materials Project"}, {"formula": "In2O3", "space_group": "Ia-3", "share_of_atoms": 0.179, "formation_energy_eV_per_atom": -1.851, "structure_is_from": "the Materials Project"}], "energy_above_that_mixture_meV_per_atom": 5}, "notes_on_the_results": {"notes": ["Through its 4 O, Li shares corners with 12 Rh. Through its 4 O, In shares corners with 12 Rh. Through its 6 O, Rh shares edges with 6 Rh, and corners with 3 Li and 3 In.", "No moments survive from a start with parallel spins.", "The band gap is direct, at X."]}, "run_times": {"relaxation_and_ground_state": ["r²SCAN single point, 2 runs (14 atoms): 11 s (4×4×4 k-mesh, spin-polarised) and 11 s (6×6×6 k-mesh) on 4 vCPUs (AMD EPYC).", "r²SCAN relaxation (14 atoms, 5×5×5 k-mesh, 5 steps): 14 s on 4 vCPUs (AMD EPYC).", "r²SCAN single point with band energies, 3 runs (14 atoms, 5×5×5 k-mesh): from 9 s (bands at 16 k-points) to 15 s (bands at 47 k-points) on 4 vCPUs (AMD EPYC), summing to 34 s.", "Together these used 4.7 vCPU-minutes."]}}